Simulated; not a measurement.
{"formula": "BaCaAuSb", "space_group": "F-43m", "property": "effective masses", "method": {"name": "r²SCAN+rVV10 without spin–orbit coupling or phonons, as the bare bands' conductivity masses, averaged over each edge's carriers at 300 K", "program": "The DFT code and BoltzTraP2 26.3.1", "known_error": "In our tests against HSE06 with spin–orbit coupling, r²SCAN's mean masses were 8% off for the electrons of 12 semiconductors and 13% off for the holes of nine, which were mostly too light."}, "notes": ["The distance to the next band is the least at one k-point, among the states within 0.1 eV of the edge.", "Spin–orbit coupling on its heavy atoms can change the masses markedly.", "Coordinates of k are in the reciprocal axes of the conventional cell.", "The remaining notes are on the crystal's structure and ground state.", "Without spin–orbit coupling, a narrow gap in r²SCAN+rVV10 of a compound of Sb, Te, Hg or Tl can be too wide as well as too narrow."], "values": {"electron_mass_mₑ": 0.18, "electron_density_of_states_mass_mₑ": 1.1, "effective_density_of_conduction_states_at_300_K_per_cm3": 2.8e+19, "conduction_bottom_at": "near k = (0.4, 0, 0)", "distance_to_the_next_conduction_band_eV": 0.83, "hole_mass_mₑ": 0.29, "hole_density_of_states_mass_mₑ": 1.5, "effective_density_of_valence_states_at_300_K_per_cm3": 4.5e+19, "valence_top_at": "L", "distance_to_the_next_valence_band_eV": 0.97}, "structure": {"cell": {"a": 7.86}, "sites": [["Ba", "4a", 0, 0, 0], ["Ca", "4b", 0.5, 0.5, 0.5], ["Au", "4c", 0.25, 0.25, 0.25], ["Sb", "4d", 0.75, 0.75, 0.75]], "relaxed_in": "r²SCAN+rVV10", "starting_structure": "a calculated one from the Alexandria database"}, "ground_state": {"method": "r²SCAN+rVV10", "program": "dft", "energy_above_hull_meV_per_atom": 87, "magnetic_order": "none"}, "run_times": {"this_property": ["r²SCAN+rVV10 single point with band energies, 6 runs (4 atoms, 6×6×6 k-mesh): from 8 s (bands at 22 k-points) to 24 s (bands at 320 k-points) on 4 vCPUs (AMD EPYC), summing to 94 s.", "BoltzTraP2, band interpolation and Boltzmann transport (4 atoms, 3 bands, 574 irreducible k-points): 21 s on 4 vCPUs (AMD EPYC).", "Together these used 7.7 vCPU-minutes."]}}